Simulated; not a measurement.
{"formula": "La3CoSb", "space_group": "Pm-3m", "property": "magnetic ground state among collinear orders", "method": {"name": "r²SCAN+rVV10", "program": "dft", "known_error": "On metals of V to Ni other than oxides and halides in our tests, it told rightly whether a magnet has a net moment or is an antiferromagnet in 82 of 96, made strong magnets' net moments 14% too large on average, and gave moments to 13 of 22 that have no magnetic order. Its competing phases and elements may have used any of our builds. Put on one zero, their energies agreed within 0.13 meV per atom in nine of ten, but about one magnetic run in fifty ended in another state."}, "notes": ["The moments are spins alone, and a site's is that within a sphere whose radius is about 0.4 of its atom's shortest bond.", "The values leave out spin–orbit coupling.", "r²SCAN puts the magnetic metals Cr, Fe and Co too low in energy beside many of their compounds, so one that has been made can seem unstable, most of all where that element is among its competing phases.", "Plain r²SCAN's moments in the antiferromagnetic metals that we tested were about right where the measured ones are large, but 1 to 2 μB too high where those are about 2 μB or less. Plain r²SCAN also gives moments, small or large, to many metals that have no magnetic order."], "caution": "Some of these results are doubtful; see the notes after them.", "structure": {"cell": {"a": 5.24}, "sites": [["La", "3c", 0, 0.5, 0.5], ["Co", "1b", 0.5, 0.5, 0.5], ["Sb", "1a", 0, 0, 0]], "relaxed_in": "r²SCAN+rVV10", "starting_structure": "a calculated one from the Alexandria database"}, "values": {"magnetic_order": "antiferromagnetic", "kind_of_order_is_decided_in_this_method": true, "net_moment_μB_per_formula_unit": 0.0, "site_moments_μB": {"Co": [0.22, -0.22]}, "list_of_orders": [{"order": "the ground state's order (spins opposed in all of the Co–Co pairs at 5.24 Å)", "energy_meV_per_magnetic_atom": -2.7}, {"order": "no moments", "energy_meV_per_magnetic_atom": 0}]}, "ground_state": {"method": "r²SCAN+rVV10", "program": "dft", "energy_above_hull_meV_per_atom": 106}, "notes_on_the_results": {"notes": ["By their coarse meshes of k-points, the list's energies can be several meV off.", "Another structure of this formula, one from Alexandria in space group Pnma, lies 95 meV per atom below the crystal.", "Spins are opposed in all of the Co–Co pairs at 5.24 Å and in none at 7.41 Å. The spins form alternating (111) layers, 3.0 Å apart. DFT often gives a metal weak moments that the real one lacks, so this one's may not be real.", "This is the lowest state found from eight collinear starts. The list's distances and energies, per Co, are from rougher runs with fewer k-points, on the structure relaxed from parallel spins. With the full k-points, and relaxed only where that promised a gain, this state lies 5.3 meV per Co below the state without moments. Relaxing this order promised next to no gain, so its structure is the one to which the parallel start relaxed."]}}